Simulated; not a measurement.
{"formula": "Rb3Pm2SmS6", "space_group": "C2/m", "property": "band gap", "method": {"name": "HSE06, without phonons or spin–orbit coupling", "program": "our DFT code", "known_error": "In our tests on six semiconductors with 4f electrons in the core, HSE06's gap was narrower than the measured one, mostly an edge of absorption, by 0.35 eV on average and by up to 0.6."}, "notes": ["HSE06's band edges were sought on its k-mesh, at points where the ground state's bands lie at or near their edges, and where its own levels pointed to a narrower gap. So a place that symmetry doesn't fix is usually taken from those bands, and is only rough.", "Real 4f levels can lie within the gap, and absorb light below it.", "Coordinates of k are in the reciprocal axes of the conventional cell.", "The remaining notes are on the crystal's structure and ground state.", "Pm and Sm are calculated as trivalent, with their 4f electrons held in the core, so those moments and levels are left out. Their PAW files are pslibrary's, regenerated with an added f projector that was set by agreement with VASP.", "Sm's empty 4f level may really lie below the conduction band, and narrow the gap."], "structure": {"cell": {"a": 7.19, "b": 12.452, "c": 7.994, "beta": 107.45}, "sites": [["Rb", "2a", 0, 0, 0], ["Rb", "4g", 0, 0.333, 0], ["Pm", "4h", 0, 0.1666, 0.5], ["Sm", "2d", 0, 0.5, 0.5], ["S", "4i", 0.2345, 0, 0.6985], ["S", "8j", 0.232, 0.3341, 0.6984]], "relaxed_in": "r²SCAN+rVV10", "starting_structure": "a calculated one from the Alexandria database"}, "values": {"band_gap_eV": 3.13, "gap_type": "indirect", "valence_top_at": "Γ", "conduction_bottom_at": "zone-boundary point k = (0, 1, 0)", "least_direct_gap_eV": 3.46, "least_direct_gap_at": "near k = (0.51, 0.34, −0.45)"}, "ground_state": {"method": "r²SCAN+rVV10", "program": "our DFT code", "energy_above_hull_meV_per_atom": 0, "band_gap_eV": 2.53, "magnetic_order_without_4f_moments": "none"}, "run_times": {"this_property": ["Our DFT code, HSE06 single point with band energies (12 atoms, 30 k-points, bands at 5 k-points): 3.4 min on 16 vCPUs (Intel Xeon)."]}}